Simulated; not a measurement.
{"formula": "C14H17BF2N4", "space_group": "P-1", "property": "orbital make-up of the electronic states", "method": {"name": "r²SCAN+rVV10, with Löwdin's projections of the states", "program": "our DFT code", "known_error": "In our tests on 61 crystals, our DFT code and VASP agreed within 0.05 eV on a centre and 1 point on a share nine times in ten, but another choice of orbitals often changes a share by 10 to 60% of itself, and typically moves a centre by 0.1 eV, or by 0.3 for an early metal's d and 0.7 for a metal's p."}, "notes": ["Our DFT code projects the states on free atoms' orbitals, made orthogonal by Löwdin's method, and our own script averages over energy, so counts and shares are approximate.", "A shell's centre is the mean energy of the middle 80% of its filled states, over all its element's atoms, and its marks are the means around their 10% and 90% points. Its count includes its share of the bonds, so a formally empty shell has one too.", "Energies are from the valence-band top, and states are counted down to −12 eV. A shell may have gaps between its marks, so its centre is a mean and needn't be a level. Weight in a distant band can pull a mark far out, and the centre too.", "The shares of the highest filled and the lowest empty state are means over any states that are degenerate with them. Those within 0.3 eV can differ, since a flatter band nearby can outweigh that state.", "The rest of the states lies in shells that aren't named, such as most elements' outer s, or in no orbital, as between the atoms."], "caution": "Some of these results are doubtful; see the notes after them.", "values": {"filled_shells": {"C 2p": {"electrons_per_atom": 2.8, "centre_eV": -5.76, "lower_mark_eV": -9.7, "upper_mark_eV": -2.1}, "H 1s": {"electrons_per_atom": 0.7, "centre_eV": -6.29, "lower_mark_eV": -10.4, "upper_mark_eV": -3.9}, "B 2p": {"electrons_per_atom": 1.1, "centre_eV": -7.87, "lower_mark_eV": -10.3, "upper_mark_eV": -4.3}, "N 2p": {"electrons_per_atom": 3.2, "centre_eV": -5.87, "lower_mark_eV": -10.1, "upper_mark_eV": -1.6}, "F 2p": {"electrons_per_atom": 5.5, "centre_eV": -6.08, "lower_mark_eV": -8.7, "upper_mark_eV": -4.5}}, "shares_within_0.3_eV_of_the_valence_band_top_percent": {"C 2p": 62, "N 2p": 30, "H 1s": 7, "the rest": 1}, "shares_within_0.3_eV_of_the_conduction_band_bottom_percent": {"N 2p": 49, "C 2p": 43, "H 1s": 3, "B 2p": 1, "F 2p": 1, "the rest": 2}, "shares_of_the_highest_filled_state_percent": {"C 2p": 63, "N 2p": 29, "H 1s": 7, "the rest": 1}, "shares_of_the_lowest_empty_state_percent": {"N 2p": 52, "C 2p": 39, "H 1s": 4, "B 2p": 1, "F 2p": 1, "the rest": 2}}, "structure": {"cell": {"a": 7.135, "b": 7.422, "c": 13.011, "alpha": 96.19, "beta": 99.76, "gamma": 92.84}, "sites": [["C", "2i", 0.1317, 0.2552, 0.4519], ["C", "2i", 0.1789, 0.4249, 0.4219], ["C", "2i", 0.1932, 0.2713, 0.5608], ["C", "2i", 0.2037, 1.0008, 0.8229], ["C", "2i", 0.2083, 0.9312, 0.9168], ["C", "2i", 0.2084, 0.7843, 0.1077], ["C", "2i", 0.2579, 0.1845, 0.8204], ["C", "2i", 0.267, 0.5392, 0.5124], ["C", "2i", 0.2675, 0.0422, 0.0139], ["C", "2i", 0.3181, 0.2959, 0.9159], ["C", "2i", 0.3226, 0.2274, 0.0106], ["C", "2i", 0.3217, 0.8139, 0.4215], ["C", "2i", 0.3177, 0.092, 0.2042], ["C", "2i", 0.3445, 0.731, 0.5243], ["H", "2i", 0.0609, 0.1356, 0.4037], ["H", "2i", 0.0588, 0.7561, 0.0705], ["H", "2i", 0.1532, 0.4632, 0.3433], ["H", "2i", 0.1598, 0.9121, 0.7503], ["H", "2i", 0.1673, 0.7888, 0.9153], ["H", "2i", 0.1713, 0.8178, 0.3875], ["H", "2i", 0.2244, 0.755, 0.1886], ["H", "2i", 0.2184, 0.1997, 0.2071], ["H", "2i", 0.2753, 0.8116, 0.581], ["H", "2i", 0.2952, 0.6931, 0.0672], ["H", "2i", 0.3086, 0.0128, 0.2688], ["H", "2i", 0.3592, 0.4383, 0.9153], ["H", "2i", 0.3692, 0.3169, 0.0827], ["H", "2i", 0.3849, 0.953, 0.4347], ["H", "2i", 0.3912, 0.7361, 0.3646], ["H", "2i", 0.4618, 0.1565, 0.2147], ["H", "2i", 0.4957, 0.7365, 0.5602], ["B", "2i", 0.3228, 0.4651, 0.7158], ["N", "2i", 0.1821, 0.1641, 0.6371], ["N", "2i", 0.2515, 0.2593, 0.7273], ["N", "2i", 0.2754, 0.4432, 0.5957], ["N", "2i", 0.2717, 0.9728, 0.1063], ["F", "2i", 0.2156, 0.5882, 0.7634], ["F", "2i", 0.5148, 0.4974, 0.7574]], "relaxed_in": "r²SCAN+rVV10", "starting_structure": "a measured one from the Crystallography Open Database"}, "ground_state": {"method": "r²SCAN+rVV10", "program": "our DFT code", "energy_above_hull_meV_per_atom": 198, "magnetic_order": "none"}, "notes_on_the_results": {"notes": ["What a shell has below the lowest energy that is counted, as in the 2s bands of N, O and F, is left out, so its count can be short. That limit may run through a band here, so the marks and centres of H 1s, B 2p and N 2p may depend on it.", "The remaining notes are on the crystal's structure and ground state.", "Its volume ends 5% smaller than in the measured structure from which it began. The calculation leaves out thermal and zero-point expansion.", "In our tests on crystals of molecules, so narrow a gap in r²SCAN+rVV10 was typically 25 to 40% narrower than HSE06's, which may itself be too narrow."]}, "run_times": {"this_property": ["Our DFT code, r²SCAN+rVV10 single point with density of states (76 atoms, 48 k-points, 320-point k-mesh for the density of states): 2.5 min on 16 vCPUs (AMD EPYC)."]}}